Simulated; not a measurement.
{"formula": "YAgAu4", "space_group": "F-43m", "property": "relaxed structure and formation energy", "method": {"name": "r²SCAN", "program": "our DFT code", "known_error": "On alloys and other crystals with few anions or none in our tests, it missed measured formation enthalpies by 0.05 eV per atom and volumes by 1.5% on average. Its competing phases and elements may have used any of our builds. Put on one zero, their energies agreed within 0.13 meV per atom in nine of ten, but about one magnetic run in fifty ended in another state."}, "notes": ["A learned potential took the relaxation's first steps, and DFT finished it. No distortion of lower symmetry was looked for, except any that an order of spins or orbitals brings, so the crystal may be unstable against one.", "The values with spin–orbit coupling rest on a further run, with no atom moved. All the others leave it out. In our tests on six compounds, our DFT code and VASP differed by 0.01 eV per atom on average in the coupling's effect on the formation energy.", "The hull is built from a list of measured and predicted phases of these elements, in the same method. Most of those were relaxed by a learned potential and then loosely by DFT, which in a few left the potential's cell as it was.", "In our tests the cohesive energies of 22 transition metals missed by 0.4 eV per atom on average, and a compound carries its elements' errors in proportion.", "The states at the Fermi level are averaged over about 0.1 eV.", "The formation energy is relative to hcp Y (ferromagnetic in r²SCAN, unlike the real metal; the moments lower that metal by about 40 meV per Y atom), fcc Ag and fcc Au.", "Our list of phases has no other structure of this formula, so none was compared."], "values": {"formation_energy_eV_per_atom": -0.447, "energy_above_hull_meV_per_atom": 85, "cohesive_energy_eV_per_atom": 3.89, "band_gap_eV": 0.0, "states_at_fermi_level_per_eV_per_atom": 0.49, "unenhanced_sommerfeld_coefficient_mJ_per_K2_per_mol_of_atoms": 1.15, "density_g_per_cm3": 13.95, "volume_Å3_per_atom": 19.53, "magnetic_order": "none", "formation_energy_with_spin_orbit_eV_per_atom": -0.474, "band_gap_with_spin_orbit_eV": 0.0, "states_at_fermi_level_with_spin_orbit_per_eV_per_atom": 0.46, "dimensions_of_bonding": 3, "is_polar": false, "nearest_neighbours_Å": {"Au–Au": 2.74, "Ag–Au": 3.22, "Y–Au": 3.22}, "neighbours": {"Y": "12 Au at 3.22 Å and 4 Ag at 3.36 Å", "Ag": "12 Au at 3.22 Å and 4 Y at 3.36 Å", "Au": "6 Au (3 at 2.74 and 3 at 2.76 Å), 3 Ag at 3.22 Å and 3 Y at 3.22 Å [icosahedron]"}, "lowest_mixture_of_other_formulas": [{"formula": "YAu3", "space_group": "Pmmn", "share_of_atoms": 0.667, "formation_energy_eV_per_atom": -0.759, "structure_is_from": "the Materials Project"}, {"formula": "AgAu", "space_group": "P4/mmm", "share_of_atoms": 0.333, "formation_energy_eV_per_atom": -0.079, "structure_is_by_analogy": true}], "energy_above_that_mixture_meV_per_atom": 85}, "structure": {"cell": {"a": 7.768}, "sites": [["Y", "4a", 0, 0, 0], ["Ag", "4c", 0.25, 0.25, 0.25], ["Au", "16e", 0.6246, 0.6246, 0.6246]], "relaxed_in": "r²SCAN", "before_relaxation": {"source": "a calculated one from the Alexandria database", "space_group": "F-43m", "cell": {"a": 7.841}, "sites": [["Y", "4a", 0, 0, 0], ["Ag", "4c", 0.25, 0.25, 0.25], ["Au", "16e", 0.6247, 0.6247, 0.6247]]}}, "notes_on_the_results": {"notes": ["No lower state came from starting with parallel or opposed spins."]}, "run_times": {"relaxation_and_ground_state": ["The learned potential PET-MAD, first guess at the structure, which DFT may not use (6 atoms): 15 s on 4 vCPUs (AMD EPYC).", "Our DFT code, r²SCAN single point, 9 runs: from 4 s (6 atoms, 432 k-points, light settings) to 22 s (12 atoms, 216 k-points, spin-polarised, light settings) on 4 vCPUs, summing to 83 s.", "Our DFT code, r²SCAN single point (12 atoms, 256 k-points, spin-polarised, light settings): 19 s on 16 vCPUs (Intel Xeon).", "Our DFT code, r²SCAN relaxation (6 atoms, 7×7×7 k-mesh, 4 steps): 16 s on 4 vCPUs (Intel Xeon).", "Our DFT code, r²SCAN single point with band energies (6 atoms, 7×7×7 k-mesh, bands at 72 k-points): 8 s on 4 vCPUs (AMD EPYC).", "Our DFT code, r²SCAN single point with density of states (6 atoms, 6×6×6 k-mesh, 12×12×12 k-mesh for the density of states): 8 s on 4 vCPUs (AMD EPYC).", "Our DFT code, r²SCAN+SOC single point with density of states (6 atoms, 6×6×6 k-mesh, 12×12×12 k-mesh for the density of states): 14 s on 16 vCPUs (Intel Xeon).", "Together these used 17 vCPU-minutes."]}}